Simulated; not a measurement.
{"property": "hyperfine couplings of a paramagnetic defect, as ESR and ENDOR would see them", "host": "monoclinic HfO₂", "formula": "HfO2", "defect": "vanadium (V, which isn't a vacancy) on a site of Hf", "symbol": "V_Hf", "charge": -1, "spin_S": "1", "method": "Every coupling is calculated by DFT, and not measured, in the plane-wave PAW program VASP 6.6.1 (a patched build), with the tensors as in Szász, Hornos, Marsman and Gali (Phys. Rev. B 88, 075202). Each is under its method's name: the screened hybrid HSE06; DD-PBE0, an unscreened hybrid with a share of 1/ε∞ = 0.22 of exact exchange (with ε∞ from r²SCAN in our DFT code); the meta-GGA r²SCAN; or the GGA PBEsol. With less exact exchange a trapped carrier tends to spread further. The cell has 144 sites, on r²SCAN's lattice from our DFT code, with the Γ point alone, a cutoff of 400 eV and the PAW files Hf_sv, O and V_pv. The starting structure and the spin came from an earlier search over sites, shapes and spins, in r²SCAN and HSE06 in our DFT code. HSE06 relaxed it at that spin, aiming at forces under 0.05 eV/Å. Each method was then made self-consistent at that one structure and spin, from HSE06's orbitals. The contact term includes VASP's perturbative term for the core's polarisation at O and V, which VASP finds with a GGA's potential in every method. It leaves out the frozen core's polarisation at Hf. No quadrupole coupling is given for Hf, as the field gradient there depends too much on the PAW file or on spin–orbit coupling. No zero-field splitting is given, since this method can't give one for spins on heavier atoms or on separate anions. The calculation is scalar-relativistic, with no spin–orbit coupling, and so has no g shift and no orbital term. It has no vibrations either. Nuclear spins, moments and abundances are from EasySpin's table, after Stone (IAEA INDC(NDS)-0658 and 0650). For V the quadrupole moment is from Stone's later table (INDC(NDS)-0833).", "lab_check": "For transition-metal guests' own nuclei, the method missed its check against 28 measured couplings: HSE06's median error in a coupling's size was 39%, with 8 within 30%. DD-PBE0's was 39%, r²SCAN's 51% and PBEsol's 48%. Even the 16 d³ and d⁵ ions of V to Fe, which have little orbital moment, were all too small in size in HSE06, by 30 to 57%. The 5 d⁷ and d⁸ ions of Co, Ni and Cu, whose orbital term is left out, were all too large, by 15 to 216%. For nuclei other than transition-metal guests' own, the method passed its check against 73 measured couplings of 45 centres: HSE06's median error in a coupling's size was 7%, with 65 within 30%. DD-PBE0's was 7%, r²SCAN's 10% and PBEsol's 19%. HSE06's median error in 16 measured quadrupole couplings' sizes was 8%, and 58 of 71 centres had the point group of their source's model. Signs weren't checked, and many of the measured values were read from abstracts or from others' tables. Another 8 measured centres have no finished calculation.", "known_error": "In tests in HSE06 on a few centres, the largest coupling of the atom with the most spin changed by up to 7% in a cell twice as large (5 centres, in SiC, AlN, Si₃N₄ and HfO₂), by up to 3% with a higher cutoff and finer grids (9 centres), and by under 1% when relaxed further (10). In the first two of those tests, weaker couplings changed by up to 11% and 6%. All of those were at the Γ point. For five more centres in smaller cells of InGaZnO₄, In₂O₃ and ZnO, three of them at a mean-value point, the higher cutoff and finer grids changed none by over 4%. In narrower gaps the spin reaches further, and the errors are larger: for Se⁺ in Si, in PBEsol, 512 sites on a mesh changed the nearest Si's coupling by about 20%, and a weaker one by over a factor of two. Each PAW file was tested on a few small radicals or free ions, against all-electron X2C in PySCF in the same functional, with the coupling's operator by our own code. Each isotope below has VASP's error in a for the worst test with s-like spin, and for the worst with pure p or d spin, whose a comes from polarisation alone, where there was such a test. Those errors are percentages of the all-electron HSE06 value, and a positive one lies on the side away from zero. With p or d spin, much of r²SCAN's and PBEsol's difference from HSE06 in a is this error in the core's treatment, so b and the atoms' spins compare the functionals more fairly. The field gradients weren't tested in that way. Quadrupole couplings of B, Zn, Ga, Ge and In may be somewhat off. Searching 47 defects again, with three times the random moves, found a state that was over 0.1 eV lower at 5 of their 154 stable charges (3%), all in oxides.", "definitions": "Couplings are for H = S·A·I, with the state's whole spin S, and include the sign of the isotope's magnetic moment. The isotropic part a is the contact term. The axial part b is half of the dipolar principal value of largest size, so an axial tensor has a + 2b along its axis and a − b across it. At g = 2, 28.0 MHz splits a line by 1 mT. Vzz is the electric field gradient's principal value of largest size, and η is |Vxx − Vyy|/|Vzz|. In the methods other than HSE06, b and Vzz are from the principal values whose axes lie nearest to HSE06's. An atom's spin is the net spin, in electrons, of all the space that is nearer to it than to any other atom, so a vacancy's is shared among its neighbours. The parts by angular momentum are those within its PAW sphere, which misses much of a diffuse orbital and can take in some of a neighbour's. Places are in Å from the defect's middle. They and the axes are in the Cartesian frame of the primitive cell below. A small v is a vacancy.", "notes": ["Spin lies in the d shell of V. Except in high-spin d⁵ and octahedral d³, the missing orbital term can change its couplings by up to a factor of three, or even their sign."], "structure_in_HSE06": {"in_words": "One V lies on a 7-fold site of Hf, with 7 O at 2.02 to 2.30 Å.", "atoms_as_element_x_y_z_spin": ["V 0.00 0.00 0.00 1.89", "O 1.69 1.08 0.22 0.01", "O 1.17 -1.49 -0.79 0.03", "O 0.74 -0.68 1.79 0.01", "O -1.58 -1.11 0.93 0.01", "O -0.65 1.46 -1.48 0.01", "O -1.09 1.56 1.14 0.01", "O -1.16 -1.05 -1.69 0.00"]}, "spin_on_all_atoms_by_element": {"HSE06": {"Hf": 0.02, "O": 0.09, "V": 1.89}, "DD-PBE0": {"Hf": 0.02, "O": 0.09, "V": 1.89}, "r²SCAN": {"Hf": 0.03, "O": 0.1, "V": 1.87}, "PBEsol": {"Hf": 0.04, "O": 0.12, "V": 1.83}}, "isotopes": {"⁵¹V": {"I": "7/2", "γ/2π_MHz/T": 11.213, "Q_barn": -0.052, "natural_abundance_percent": 99.75, "tests_on_radicals": {"with pure d spin": {"all_electron_a_in_HSE06_MHz": -278, "VASP's_error_percent": {"HSE06": 1, "PBEsol": 5}}}}, "¹⁷O": {"I": "5/2", "γ/2π_MHz/T": -5.774, "Q_barn": -0.0256, "natural_abundance_percent": 0.038, "tests_on_radicals": {"with s-like spin": {"all_electron_a_in_HSE06_MHz": -275, "VASP's_error_percent": {"HSE06": 3, "r²SCAN": 15, "PBEsol": 6}}, "with pure p spin": {"all_electron_a_in_HSE06_MHz": -58.8, "VASP's_error_percent": {"HSE06": 5, "r²SCAN": 69, "PBEsol": 19}}, "VASP's_error_in_b_in_HSE06_percent": 2}}, "¹⁷⁷Hf": {"I": "7/2", "γ/2π_MHz/T": 1.728, "Q_barn": 3.37, "natural_abundance_percent": 18.6, "tests_on_radicals": {"with pure d spin": "none", "with s-like spin": {"all_electron_a_in_HSE06_MHz": 511, "VASP's_error_percent": {"HSE06": 10, "r²SCAN": 10, "PBEsol": 12}}, "VASP's_error_in_b_in_HSE06_percent": -7}}}, "about_the_shells": "No symmetry was imposed on the runs. The approximate point group has those of the crystal's operations that keep the nearby atoms within 0.07 Å (0.2 Å in a flexible network, if its bonds match), and the main spins and their couplings within 15%, in HSE06 or on a mesh if one was run. Spins and tensors are averaged over it, since the supercell and its k-point often have less symmetry than the defect. Where they split like nuclei by more than that, the group found is too low. A shell is the nuclei of one element that lie about as far from the defect's middle and whose principal values match within about 5% of the largest, by symmetry or by chance. Its values are their mean, and its place, neighbours and axis are those of one of them. Only the defect's own atoms, those with the most spin and the most strongly coupled are given, and none that lies nearly as close to the defect's image in the next cell. The values are for one frozen structure, whose spin can be gathered on fewer atoms than ESR finds. A real centre that hops or tunnels between like distortions shows their average, and one on another of the host's sites may differ.", "approximate_point_group": "C1", "shells": [{"nucleus": "⁵¹V", "count": 1, "role": "the defect's own and the one with the most spin in HSE06", "place_Å": "0.00 0.00 0.00", "neighbours": "7 O at 2.02 to 2.30 Å", "spin_on_each_atom": {"HSE06": 1.893, "DD-PBE0": 1.888, "r²SCAN": 1.874, "PBEsol": 1.832}, "spin_in_its_sphere_in_HSE06": {"s": 0.01, "p": 0.014, "d": 1.838}, "isotropic_a_MHz": {"HSE06": -141, "DD-PBE0": -141, "PBEsol": -123}, "core's_part_of_a_in_HSE06_MHz": -241, "axial_b_MHz": {"HSE06": 22.3, "DD-PBE0": 22.3, "r²SCAN": 21.1, "PBEsol": 22.9}, "principal_values_in_HSE06_MHz": [-184, -144, -96.9], "quadrupole_coupling_eQVzz/h_MHz": {"HSE06": -5.9, "DD-PBE0": -5.89, "r²SCAN": -5.42, "PBEsol": -5.75}, "η_in_HSE06": 0.84}, {"nucleus": "¹⁷O", "count": 1, "place_Å": "1.17 -1.49 -0.79", "from_the_nearest_atom_with_the_most_spin_Å": 2.05, "neighbours": "2 Hf at 2.02 to 2.08 Å and 1 V at 2.05 Å", "spin_on_each_atom": {"HSE06": 0.026, "DD-PBE0": 0.027, "r²SCAN": 0.03, "PBEsol": 0.033}, "spin_in_its_sphere_in_HSE06": {"s": -0.001, "p": 0.004}, "isotropic_a_MHz": {"HSE06": 3.62, "DD-PBE0": 3.55, "r²SCAN": 0.88, "PBEsol": 4.46}, "core's_part_of_a_in_HSE06_MHz": 0.54, "axial_b_MHz": {"HSE06": -1.42, "DD-PBE0": -1.43, "r²SCAN": -1.38, "PBEsol": -1.53}, "principal_values_in_HSE06_MHz": [6.35, 3.74, 0.78], "quadrupole_coupling_eQVzz/h_MHz": {"HSE06": -1.98, "DD-PBE0": -1.97, "r²SCAN": -1.9, "PBEsol": -1.99}, "η_in_HSE06": 0.44}, {"nucleus": "¹⁷O", "count": 1, "place_Å": "-1.58 -1.11 0.93", "from_the_nearest_atom_with_the_most_spin_Å": 2.15, "neighbours": "3 Hf at 2.12 to 2.22 Å and 1 V at 2.15 Å", "spin_on_each_atom": {"HSE06": 0.011, "DD-PBE0": 0.011, "r²SCAN": 0.012, "PBEsol": 0.015}, "spin_in_its_sphere_in_HSE06": {"s": -0.001, "p": -0.004}, "isotropic_a_MHz": {"HSE06": 1.77, "DD-PBE0": 1.71, "r²SCAN": 0.45, "PBEsol": 1.99}, "core's_part_of_a_in_HSE06_MHz": -0.21, "axial_b_MHz": {"HSE06": -1.18, "DD-PBE0": -1.2, "r²SCAN": -1.28, "PBEsol": -1.47}, "principal_values_in_HSE06_MHz": [4.12, 1.77, -0.59], "quadrupole_coupling_eQVzz/h_MHz": {"HSE06": -0.91, "DD-PBE0": -0.94, "r²SCAN": -1.09, "PBEsol": -1.2}, "η_in_HSE06": 0.64}, {"nucleus": "¹⁷O", "count": 1, "place_Å": "-0.65 1.46 -1.48", "from_the_nearest_atom_with_the_most_spin_Å": 2.18, "neighbours": "3 Hf at 2.12 to 2.21 Å and 1 V at 2.18 Å", "spin_on_each_atom": {"HSE06": 0.014, "DD-PBE0": 0.014, "r²SCAN": 0.015, "PBEsol": 0.018}, "spin_in_its_sphere_in_HSE06": {"s": -0.001, "p": -0.002}, "isotropic_a_MHz": {"HSE06": 2.15, "DD-PBE0": 2.12, "r²SCAN": 0.78, "PBEsol": 2.73}, "core's_part_of_a_in_HSE06_MHz": -0.05, "axial_b_MHz": {"HSE06": 0.96, "DD-PBE0": 0.98, "r²SCAN": 1.05, "PBEsol": 1.27}, "principal_values_in_HSE06_MHz": [4.08, 1.97, 0.41], "quadrupole_coupling_eQVzz/h_MHz": {"HSE06": -0.99, "DD-PBE0": -1.0, "r²SCAN": -0.97, "PBEsol": -1.08}, "η_in_HSE06": 0.5}, {"nucleus": "¹⁷⁷Hf", "count": 2, "place_Å": "-2.63 0.42 2.09", "from_the_nearest_atom_with_the_most_spin_Å": 3.39, "neighbours": "7 O at 2.07 to 2.26 Å", "spin_on_each_atom": {"HSE06": 0.002, "DD-PBE0": 0.002, "r²SCAN": 0.002, "PBEsol": 0.004}, "spin_in_its_sphere_in_HSE06": {"d": 0.002}, "isotropic_a_MHz": {"HSE06": 3.41, "DD-PBE0": 3.51, "r²SCAN": 3.65, "PBEsol": 4.61}, "axial_b_MHz": {"HSE06": 0.17, "DD-PBE0": 0.17, "r²SCAN": 0.16, "PBEsol": 0.18}, "principal_values_in_HSE06_MHz": [3.74, 3.36, 3.14], "axis_of_b_in_HSE06": "0.76 -0.21 -0.62"}, {"nucleus": "¹⁷O", "count": 1, "place_Å": "1.69 1.08 0.22", "from_the_nearest_atom_with_the_most_spin_Å": 2.02, "neighbours": "1 V at 2.02 Å and 2 Hf at 2.02 to 2.10 Å", "spin_on_each_atom": {"HSE06": 0.014, "DD-PBE0": 0.014, "r²SCAN": 0.014, "PBEsol": 0.016}, "spin_in_its_sphere_in_HSE06": {"p": -0.003}, "isotropic_a_MHz": {"HSE06": 1.19, "DD-PBE0": 1.15, "r²SCAN": -0.16, "PBEsol": 2.13}, "core's_part_of_a_in_HSE06_MHz": -0.1, "axial_b_MHz": {"HSE06": -1.17, "DD-PBE0": -1.17, "r²SCAN": -1.18, "PBEsol": -1.29}, "principal_values_in_HSE06_MHz": [3.28, 1.44, -1.14], "axis_of_b_in_HSE06": "-0.46 0.89 -0.08", "quadrupole_coupling_eQVzz/h_MHz": {"HSE06": -1.4, "DD-PBE0": -1.39, "r²SCAN": -1.31, "PBEsol": -1.36}, "η_in_HSE06": 0.85}, {"nucleus": "¹⁷O", "count": 1, "place_Å": "-1.16 -1.05 -1.69", "from_the_nearest_atom_with_the_most_spin_Å": 2.3, "neighbours": "3 Hf at 2.12 to 2.18 Å and 1 V at 2.30 Å", "spin_on_each_atom": {"HSE06": 0.0, "DD-PBE0": 0.0, "r²SCAN": -0.002, "PBEsol": 0.0}, "spin_in_its_sphere_in_HSE06": {"s": -0.001, "p": -0.008}, "isotropic_a_MHz": {"HSE06": 1.47, "DD-PBE0": 1.42, "r²SCAN": 0.98, "PBEsol": 1.6}, "core's_part_of_a_in_HSE06_MHz": -0.61, "axial_b_MHz": {"HSE06": 0.81, "DD-PBE0": 0.84, "r²SCAN": 1.03, "PBEsol": 1.24}, "principal_values_in_HSE06_MHz": [3.09, 0.94, 0.36], "axis_of_b_in_HSE06": "0.43 0.49 0.76", "quadrupole_coupling_eQVzz/h_MHz": {"HSE06": -0.5, "DD-PBE0": -0.48, "r²SCAN": -0.43, "PBEsol": -0.49}, "η_in_HSE06": 0.34}, {"nucleus": "¹⁷⁷Hf", "count": 1, "place_Å": "-2.19 2.55 -0.49", "from_the_nearest_atom_with_the_most_spin_Å": 3.4, "neighbours": "7 O at 2.04 to 2.25 Å", "spin_on_each_atom": {"HSE06": 0.001, "DD-PBE0": 0.001, "r²SCAN": 0.001, "PBEsol": 0.002}, "isotropic_a_MHz": {"HSE06": 2.54, "DD-PBE0": 2.62, "r²SCAN": 2.81, "PBEsol": 3.5}, "axial_b_MHz": {"HSE06": 0.14, "DD-PBE0": 0.14, "r²SCAN": 0.13, "PBEsol": 0.14}, "principal_values_in_HSE06_MHz": [2.82, 2.48, 2.33], "axis_of_b_in_HSE06": "0.79 -0.55 0.26"}], "agreement_between_methods": {"about": "Each is against HSE06. The overlap is 1 − Σ|s − s′|/Σ(|s| + |s′|) over all atoms, and is 1 where their spins are the same. The counts and the mean are over the shells above that have a principal value of 5 MHz or more in HSE06, and the mean is of the changes' sizes, in the principal value whose axis lies nearest to that of HSE06's largest. DD-PBE0 has nearly HSE06's share of exact exchange in this host, so their agreement is little test.", "DD-PBE0": {"overlap_of_the_atoms'_spins": 1.0, "shells_with_the_same_sign_of_a": "2 of 2", "same_strongest_shell": true, "mean_change_in_the_largest_principal_value_percent": 1}, "r²SCAN": {"overlap_of_the_atoms'_spins": 0.99, "shells_with_the_same_sign_of_a": "2 of 2", "same_strongest_shell": true, "mean_change_in_the_largest_principal_value_percent": 32}, "PBEsol": {"overlap_of_the_atoms'_spins": 0.97, "shells_with_the_same_sign_of_a": "2 of 2", "same_strongest_shell": true, "mean_change_in_the_largest_principal_value_percent": 15}}, "host_crystal": {"space_group": "P2_1/c", "primitive_cell_Å": ["5.1136 0.0000 -0.0068", "0.0000 5.1816 0.0000", "-0.8647 0.0000 5.2237"], "supercell_matrix": [[-1, 2, -1], [1, 2, 1], [2, -1, -1]], "nearest_image_Å": 12.4}, "run_times": ["a rough start in PBEsol or PBEsol+U, an HSE06 relaxation, and the couplings in HSE06 and then in the three other methods, in VASP (144 atoms): 5,672 s on 16 vCPUs (AMD EPYC)."]}